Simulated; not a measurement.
{"material": "amorphous La₆₁Si₃₉ oxide", "family": "amorphous high-κ oxides", "design": {"base": "La", "second": "Si", "second_percent": 39, "third": null, "third_percent": 0, "fourth": null, "fourth_percent": 0, "nitrogen": 0}, "nominal_atomic_percent": {"La": 22.63, "O": 62.89, "Si": 14.47}, "method": "One cell of this glass, which learned potentials quenched from the melt and DFT then relaxed. One cell's values scatter about the glass's. Springs kept the hot anions from pairing. So fast a quench leaves more disorder than a real glass has, and the composition may really crystallise or unmix. VASP then calculated the cells in r²SCAN+rVV10 at one k-point, without spin. A cell counts as relaxed if no force is over 0.15 eV/Å. A learned potential proposes how the ions follow a strain or a field, and directions in which it slides are pinned. That can leave one cell's modulus a fifth too high. The moduli are Voigt's averages, an upper bound. Neighbours are counted within 1.32 times the cation's usual distance to its three nearest anions, and their means are over the cations. The mean bond length averages each kind of bond's median. The formation energy is from the elements' crystals and molecules, whose runs had their own cutoff and k-meshes, with no correction. The electrons' responses are plain r²SCAN's. The spectrum is of independent electrons on a finer mesh, with the empty bands raised by HSE06's shift. Tauc's line is fitted where α is 30,000 to 200,000 per cm, and no gap is given where it ends well below the cells' lowest transitions. The index is at 633 nm, from ε∞ in a finite field, with that spectrum's dispersion.", "check_against_measurements": {"summary": "Against measurements on dense films and bulk glasses of oxides and oxynitrides, this method's mean error, and its root-mean-square error in a change, were: density 1% low and 5% (45 cases); Young's modulus 18% low and 21% (29 cases); index 1% high and 3% (34 cases); dielectric constant κ 3% low and 37% (76 cases); Tauc gap 13% low and 23% (31 cases, and 1 with no value). Over amorphous materials of all sorts, they were 1% high and 2% for 50 bond lengths, and 1% high and 13% for 53 coordination numbers. No formation energy or thermal conductivity was compared.", "properties": {"density": {"bar": "met", "least_change_taken_as_resolved": "12%"}, "Young's modulus": {"bar": "missed, with an error in a change of 21% (23% among films), against a bar of 11% and 64% for predicting no change", "least_change_taken_as_resolved": "26%"}, "refractive index": {"bar": "missed, with an error in a change of 4.1% among films, against a bar of 3.5% and 19% for predicting no change", "least_change_taken_as_resolved": "7%"}, "dielectric constant κ": {"bar": "missed, with an error in a change of 37% (45% among films), against a bar of 15% and 90% for predicting no change", "least_change_taken_as_resolved": "57%"}, "Tauc gap": {"bar": "missed, with an error in a change of 23%, against a bar of 9% and 39% for predicting no change", "least_change_taken_as_resolved": "26%"}, "mean bond length": {"bar": "missed, with an error in a change of 2.7% among films, against a bar of 2% and 22% for predicting no change", "least_change_taken_as_resolved": "4%"}, "mean coordination number": {"bar": "missed, with an error in a change of 13% (15% among films), against a bar of 10% and 69% for predicting no change", "least_change_taken_as_resolved": "17%"}}}, "atoms_in_the_cell": {"La": 22, "O": 61, "Si": 14}, "density_g_per_cm3": 5.137, "youngs_modulus_gpa": 77.88, "mean_coordination": 5.972, "mean_bond_length_angstrom": 2.273, "formation_energy_ev_per_atom": -3.525, "static_dielectric_constant": 16.757, "refractive_index": 1.879, "tauc_gap_ev": 6.038, "bulk_modulus_gpa": 62.913, "shear_modulus_gpa": 30.1, "electronic_dielectric_constant": 3.455, "hse06_gap_between_levels_at_gamma_ev": 5.813, "failures": [], "structure_from_the_learned_potential": {"cubic_cell_side_angstrom": 11.29, "positions_angstrom": {"La": [[6.023, 3.221, 3.324], [3.8, 4.161, 9.903], [8.25, 0.857, 4.864], [9.448, 1.391, 8.721], [0.34, 5.905, 11.062], [3.832, 5.902, 2.043], [0.994, 0.987, 6.189], [8.639, 0.363, 1.125], [6.993, 7.13, 11.027], [0.802, 6.445, 7.414], [3.066, 8.283, 10.74], [4.755, 1.51, 6.833], [3.194, 1.174, 2.867], [10.451, 9.002, 9.62], [9.094, 8.603, 3.111], [2.17, 9.087, 4.181], [2.394, 0.513, 9.826], [2.225, 4.195, 4.758], [5.59, 9.545, 2.399], [9.454, 3.983, 2.354], [7.122, 8.91, 6.782], [9.758, 3.937, 5.963]], "O": [[3.036, 2.0, 5.241], [9.997, 5.263, 7.967], [5.316, 7.075, 6.183], [0.018, 8.054, 3.986], [10.13, 6.15, 2.781], [6.949, 8.992, 9.3], [7.727, 10.696, 3.07], [1.061, 7.509, 9.448], [4.27, 7.689, 3.752], [7.68, 8.549, 1.292], [8.237, 5.064, 0.485], [7.203, 0.129, 8.233], [1.352, 4.605, 9.11], [4.162, 6.566, 8.67], [6.39, 11.139, 10.923], [9.798, 1.387, 2.949], [5.091, 10.188, 6.772], [0.064, 5.633, 5.097], [0.045, 3.913, 0.956], [10.477, 10.699, 7.832], [0.481, 1.914, 8.581], [8.067, 3.063, 7.561], [0.292, 2.883, 3.981], [8.757, 10.76, 10.181], [2.881, 2.659, 8.208], [0.651, 9.921, 5.86], [0.879, 3.654, 6.733], [10.508, 10.209, 1.775], [6.795, 8.1, 4.325], [3.806, 9.735, 9.14], [8.111, 6.942, 7.108], [3.889, 10.525, 3.65], [10.54, 8.209, 7.318], [4.917, 7.738, 0.837], [5.745, 5.571, 3.902], [11.057, 8.022, 0.586], [9.97, 1.64, 6.24], [9.182, 9.825, 5.622], [0.934, 10.147, 10.924], [4.48, 1.683, 10.406], [9.143, 7.027, 9.692], [2.79, 11.161, 7.359], [2.959, 5.872, 6.353], [0.982, 0.325, 3.872], [3.706, 3.642, 2.918], [5.684, 4.536, 0.325], [8.259, 3.347, 4.257], [6.037, 1.642, 4.959], [1.847, 2.528, 10.896], [2.683, 5.908, 0.062], [7.394, 3.029, 10.092], [7.409, 5.287, 8.917], [3.852, 10.8, 0.439], [10.409, 1.743, 11.087], [1.616, 6.078, 3.086], [7.551, 2.78, 1.391], [5.384, 1.123, 1.706], [0.896, 1.563, 1.734], [5.509, 3.505, 8.222], [1.847, 9.106, 1.84], [3.153, 8.382, 6.931]], "Si": [[5.564, 7.046, 4.526], [7.174, 3.861, 0.217], [1.353, 3.243, 8.234], [10.528, 9.637, 6.56], [0.465, 9.431, 1.069], [0.147, 6.474, 3.695], [8.718, 6.172, 8.371], [3.724, 9.828, 7.536], [7.044, 3.718, 8.606], [5.02, 0.622, 0.197], [0.102, 1.477, 3.171], [7.218, 10.553, 9.599], [0.45, 2.45, 0.401], [3.957, 6.889, 7.115]]}}, "structure_relaxed_by_dft": {"cubic_cell_side_angstrom": 11.267, "positions_angstrom": {"La": [[6.013, 3.225, 3.351], [3.776, 4.148, 9.89], [8.242, 0.846, 4.861], [9.416, 1.425, 8.693], [0.232, 5.874, 10.941], [3.788, 5.888, 2.037], [1.005, 0.986, 6.187], [8.593, 0.387, 1.106], [6.936, 7.109, 10.98], [0.813, 6.449, 7.391], [3.015, 8.244, 10.702], [4.778, 1.487, 6.869], [3.182, 1.183, 2.829], [10.401, 9.019, 9.608], [9.076, 8.588, 3.081], [2.181, 9.093, 4.177], [2.392, 0.495, 9.784], [2.219, 4.175, 4.768], [5.574, 9.521, 2.38], [9.457, 3.983, 2.354], [7.169, 8.793, 6.754], [9.711, 3.973, 5.977]], "O": [[3.037, 1.996, 5.224], [10.035, 5.208, 8.088], [5.332, 7.012, 6.181], [0.018, 8.072, 3.994], [10.093, 6.143, 2.831], [6.996, 8.98, 9.227], [7.691, 10.678, 3.035], [1.035, 7.517, 9.401], [4.261, 7.679, 3.76], [7.656, 8.498, 1.274], [8.237, 5.072, 0.491], [7.132, 0.211, 8.215], [1.374, 4.6, 9.085], [4.2, 6.549, 8.692], [6.35, 11.072, 10.898], [9.763, 1.383, 2.935], [5.139, 10.083, 6.754], [0.065, 5.657, 5.139], [0.052, 3.919, 0.922], [10.438, 10.698, 7.812], [0.481, 1.906, 8.565], [8.056, 3.104, 7.559], [0.279, 2.896, 3.96], [8.726, 10.781, 10.138], [2.877, 2.64, 8.165], [0.67, 9.891, 5.875], [0.853, 3.65, 6.713], [10.461, 10.185, 1.736], [6.806, 8.063, 4.321], [3.831, 9.701, 9.128], [8.153, 6.781, 7.035], [3.898, 10.527, 3.623], [10.465, 8.196, 7.316], [4.878, 7.721, 0.819], [5.73, 5.554, 3.864], [11.07, 7.984, 0.582], [9.946, 1.663, 6.216], [9.16, 9.81, 5.597], [0.936, 10.128, 10.886], [4.484, 1.665, 10.31], [9.123, 7.039, 9.682], [2.823, 11.105, 7.32], [2.976, 5.804, 6.39], [0.968, 0.32, 3.873], [3.698, 3.634, 2.908], [5.67, 4.54, 0.304], [8.254, 3.377, 4.249], [6.056, 1.661, 5.013], [1.858, 2.5, 10.867], [2.622, 5.896, 0.063], [7.389, 3.014, 10.086], [7.392, 5.293, 8.956], [3.791, 10.825, 0.439], [10.369, 1.755, 11.049], [1.625, 6.086, 3.139], [7.534, 2.793, 1.417], [5.366, 1.156, 1.669], [0.88, 1.556, 1.722], [5.487, 3.522, 8.21], [1.842, 9.116, 1.854], [3.153, 8.321, 6.93]], "Si": [[5.561, 7.02, 4.517], [7.167, 3.865, 0.229], [1.353, 3.237, 8.207], [10.505, 9.624, 6.549], [0.465, 9.414, 1.062], [0.149, 6.486, 3.726], [8.728, 6.129, 8.384], [3.758, 9.77, 7.518], [7.019, 3.728, 8.613], [4.997, 0.63, 0.168], [0.091, 1.473, 3.166], [7.189, 10.556, 9.547], [0.45, 2.443, 0.384], [3.98, 6.838, 7.127]]}}, "run_times": ["melt and quench on the learned potential PET-MAD-S 1.6 (with VASP's single points, to correct its pressure), 6 runs (97 atoms): 7,236 to 8,471 s each on 4 vCPUs (AMD EPYC).", "r²SCAN+rVV10 relaxation in VASP, 6 runs (97 atoms): 580 to 2,068 s each on 16 vCPUs (AMD EPYC, Intel Xeon).", "r²SCAN response to a field in VASP, 4 runs (97 atoms): 1,646 to 3,137 s each on 16 vCPUs (AMD EPYC, Intel Xeon).", "r²SCAN+rVV10 force constants in VASP, 4 runs (97 atoms): 828 to 1,631 s each on 16 vCPUs (AMD EPYC).", "r²SCAN+rVV10 elastic constants in VASP, 6 runs (97 atoms): 1,251 to 2,744 s each on 16 vCPUs (AMD EPYC, Intel Xeon).", "HSE06 levels in VASP, 4 runs (97 atoms): 268 to 421 s each on 16 vCPUs (AMD EPYC, Intel Xeon).", "r²SCAN optical spectrum in VASP, 4 runs (97 atoms): 1,192 to 1,765 s each on 16 vCPUs (AMD EPYC)."]}